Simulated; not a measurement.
{"material": "amorphous Si₆₂Al₃₈ oxide", "family": "silicate glasses and oxynitrides", "design": {"base": "Si", "second": "Al", "second_percent": 38, "third": null, "third_percent": 0, "fourth": null, "fourth_percent": 0, "nitrogen": 0}, "nominal_atomic_percent": {"Al": 13.52, "O": 64.41, "Si": 22.06}, "method": "One cell of this glass, which learned potentials quenched from the melt and DFT then relaxed. One cell's values scatter about the glass's. Springs kept the hot anions from pairing. So fast a quench leaves more disorder than a real glass has, and the composition may really crystallise or unmix. VASP then calculated the cells in r²SCAN+rVV10 at one k-point, without spin. A cell counts as relaxed if no force is over 0.15 eV/Å. A learned potential proposes how the ions follow a strain or a field, and directions in which it slides are pinned. That can leave one cell's modulus a fifth too high. The moduli are Voigt's averages, an upper bound. Neighbours are counted within 1.32 times the cation's usual distance to its three nearest anions, and their means are over the cations. The mean bond length averages each kind of bond's median. The formation energy is from the elements' crystals and molecules, whose runs had their own cutoff and k-meshes, with no correction. The electrons' responses are plain r²SCAN's. The spectrum is of independent electrons on a finer mesh, with the empty bands raised by HSE06's shift. Tauc's line is fitted where α is 30,000 to 200,000 per cm, and no gap is given where it ends well below the cells' lowest transitions. The index is at 633 nm, from ε∞ in a finite field, with that spectrum's dispersion.", "check_against_measurements": {"summary": "Against measurements on dense films and bulk glasses of oxides and oxynitrides, this method's mean error, and its root-mean-square error in a change, were: density 1% low and 5% (45 cases); Young's modulus 18% low and 21% (29 cases); index 1% high and 3% (34 cases); dielectric constant κ 3% low and 37% (76 cases); Tauc gap 13% low and 23% (31 cases, and 1 with no value). Over amorphous materials of all sorts, they were 1% high and 2% for 50 bond lengths, and 1% high and 13% for 53 coordination numbers. No formation energy or thermal conductivity was compared.", "properties": {"density": {"bar": "met", "least_change_taken_as_resolved": "12%"}, "Young's modulus": {"bar": "missed, with an error in a change of 21% (23% among films), against a bar of 11% and 64% for predicting no change", "least_change_taken_as_resolved": "26%"}, "refractive index": {"bar": "missed, with an error in a change of 4.1% among films, against a bar of 3.5% and 19% for predicting no change", "least_change_taken_as_resolved": "7%"}, "dielectric constant κ": {"bar": "missed, with an error in a change of 37% (45% among films), against a bar of 15% and 90% for predicting no change", "least_change_taken_as_resolved": "57%"}, "Tauc gap": {"bar": "missed, with an error in a change of 23%, against a bar of 9% and 39% for predicting no change", "least_change_taken_as_resolved": "26%"}, "mean bond length": {"bar": "missed, with an error in a change of 2.7% among films, against a bar of 2% and 22% for predicting no change", "least_change_taken_as_resolved": "4%"}, "mean coordination number": {"bar": "missed, with an error in a change of 13% (15% among films), against a bar of 10% and 69% for predicting no change", "least_change_taken_as_resolved": "17%"}}}, "atoms_in_the_cell": {"Al": 14, "O": 67, "Si": 23}, "density_g_per_cm3": 2.267, "youngs_modulus_gpa": 78.212, "mean_coordination": 4.0, "mean_bond_length_angstrom": 1.672, "formation_energy_ev_per_atom": -3.005, "bulk_modulus_gpa": 49.907, "shear_modulus_gpa": 31.567, "failures": [], "structure_from_the_learned_potential": {"cubic_cell_side_angstrom": 11.551, "positions_angstrom": {"Al": [[2.579, 8.647, 8.816], [6.985, 4.01, 7.891], [4.541, 9.422, 1.331], [0.867, 4.387, 6.745], [6.139, 11.231, 11.001], [1.483, 2.315, 0.003], [9.492, 7.612, 5.823], [6.463, 4.543, 2.792], [8.432, 1.649, 2.941], [9.749, 4.786, 7.012], [6.469, 8.576, 10.708], [2.944, 5.116, 4.669], [0.077, 4.55, 1.957], [7.852, 6.427, 0.852]], "O": [[6.147, 9.79, 1.994], [3.655, 9.962, 8.485], [1.786, 3.143, 10.102], [8.72, 10.163, 8.659], [0.207, 7.726, 0.348], [3.769, 1.991, 8.862], [2.812, 1.325, 0.491], [9.317, 2.094, 4.352], [5.682, 7.345, 5.401], [4.893, 0.371, 7.149], [5.273, 5.254, 1.828], [1.549, 5.878, 9.813], [10.188, 4.296, 1.151], [1.871, 3.257, 7.46], [6.271, 9.775, 7.63], [6.451, 9.731, 4.583], [3.598, 4.647, 8.858], [9.381, 0.351, 10.583], [10.909, 7.309, 9.482], [8.671, 7.861, 1.331], [7.844, 5.616, 2.465], [3.075, 6.265, 3.422], [6.117, 2.598, 7.929], [8.994, 5.879, 5.819], [4.203, 8.673, 3.627], [8.665, 3.994, 7.993], [8.399, 8.429, 6.792], [10.833, 8.563, 2.695], [4.283, 9.583, 6.027], [1.718, 7.827, 7.504], [6.288, 7.05, 0.182], [2.448, 3.547, 4.147], [8.876, 7.407, 4.012], [9.588, 4.611, 3.824], [9.254, 1.293, 1.531], [3.455, 10.677, 1.818], [1.952, 1.194, 2.938], [5.886, 0.524, 9.561], [6.22, 0.881, 0.708], [4.473, 1.436, 2.628], [4.47, 4.942, 5.423], [10.868, 3.726, 5.939], [7.223, 8.041, 9.253], [1.291, 9.115, 9.92], [11.183, 7.563, 5.858], [1.601, 5.697, 5.803], [7.588, 10.074, 10.991], [10.254, 9.483, 10.739], [3.664, 7.367, 9.379], [3.894, 5.602, 11.254], [2.025, 8.126, 4.911], [6.889, 5.142, 4.527], [5.163, 9.712, 11.192], [11.439, 1.674, 0.119], [6.856, 2.771, 2.614], [0.033, 3.192, 3.413], [8.598, 9.875, 3.104], [10.759, 4.76, 10.232], [7.051, 0.439, 3.182], [4.107, 7.734, 1.263], [8.335, 5.341, 11.185], [0.362, 6.15, 2.437], [1.816, 8.376, 2.356], [1.492, 3.483, 1.554], [9.106, 2.812, 10.911], [6.408, 5.435, 7.147], [11.289, 5.311, 7.811]], "Si": [[4.756, 10.323, 7.405], [7.648, 9.066, 8.064], [9.035, 10.393, 10.222], [3.199, 5.912, 9.801], [0.434, 7.682, 1.927], [9.249, 8.456, 2.676], [9.563, 4.317, 11.221], [5.986, 1.376, 2.17], [7.028, 10.276, 3.192], [11.502, 8.487, 10.477], [2.796, 7.831, 3.513], [8.467, 5.75, 4.116], [4.796, 6.396, 0.772], [3.154, 0.669, 1.895], [1.215, 7.401, 6.083], [1.638, 2.756, 3.055], [9.852, 1.522, 0.031], [2.756, 3.227, 8.831], [5.151, 8.823, 4.944], [0.012, 5.849, 9.397], [10.321, 3.322, 4.443], [5.189, 1.373, 8.401], [5.775, 5.768, 5.742]]}}, "structure_relaxed_by_dft": {"cubic_cell_side_angstrom": 11.536, "positions_angstrom": {"Al": [[2.588, 8.634, 8.813], [6.984, 4.018, 7.895], [4.532, 9.405, 1.334], [0.868, 4.379, 6.727], [6.123, 11.207, 10.991], [1.483, 2.329, 0.006], [9.484, 7.6, 5.805], [6.457, 4.536, 2.8], [8.415, 1.654, 2.952], [9.746, 4.787, 7.007], [6.445, 8.553, 10.699], [2.943, 5.105, 4.661], [0.058, 4.547, 1.967], [7.838, 6.411, 0.841]], "O": [[6.139, 9.769, 1.986], [3.652, 9.958, 8.477], [1.802, 3.158, 10.094], [8.707, 10.142, 8.658], [0.202, 7.684, 0.343], [3.77, 1.985, 8.852], [2.812, 1.338, 0.496], [9.299, 2.079, 4.369], [5.678, 7.338, 5.398], [4.899, 0.375, 7.132], [5.264, 5.237, 1.834], [1.555, 5.883, 9.798], [10.159, 4.311, 1.146], [1.881, 3.263, 7.448], [6.267, 9.762, 7.61], [6.447, 9.72, 4.576], [3.614, 4.648, 8.843], [9.364, 0.343, 10.587], [10.888, 7.298, 9.461], [8.651, 7.847, 1.322], [7.834, 5.609, 2.455], [3.076, 6.247, 3.407], [6.122, 2.603, 7.935], [8.993, 5.868, 5.803], [4.206, 8.659, 3.614], [8.662, 4.012, 8.004], [8.391, 8.408, 6.783], [10.822, 8.57, 2.675], [4.273, 9.575, 6.015], [1.755, 7.806, 7.491], [6.267, 7.028, 0.179], [2.428, 3.542, 4.147], [8.875, 7.403, 3.999], [9.569, 4.591, 3.806], [9.24, 1.308, 1.539], [3.454, 10.664, 1.825], [1.932, 1.187, 2.929], [5.883, 0.508, 9.544], [6.192, 0.879, 0.704], [4.46, 1.442, 2.637], [4.468, 4.928, 5.415], [10.859, 3.735, 5.929], [7.208, 8.027, 9.246], [1.29, 9.09, 9.906], [11.175, 7.562, 5.866], [1.605, 5.692, 5.793], [7.569, 10.048, 10.984], [10.239, 9.463, 10.738], [3.684, 7.363, 9.378], [3.871, 5.582, 11.251], [2.026, 8.112, 4.891], [6.882, 5.148, 4.524], [5.146, 9.692, 11.175], [11.425, 1.689, 0.107], [6.85, 2.77, 2.616], [0.023, 3.189, 3.399], [8.589, 9.87, 3.091], [10.753, 4.75, 10.217], [7.036, 0.437, 3.166], [4.095, 7.72, 1.264], [8.313, 5.338, 11.143], [0.338, 6.144, 2.467], [1.818, 8.363, 2.338], [1.479, 3.49, 1.547], [9.085, 2.808, 10.89], [6.397, 5.437, 7.154], [11.288, 5.308, 7.796]], "Si": [[4.751, 10.312, 7.39], [7.638, 9.046, 8.051], [9.019, 10.372, 10.223], [3.204, 5.905, 9.792], [0.431, 7.666, 1.926], [9.238, 8.452, 2.66], [9.545, 4.316, 11.195], [5.971, 1.38, 2.167], [7.019, 10.265, 3.184], [11.484, 8.465, 10.468], [2.8, 7.815, 3.494], [8.462, 5.745, 4.099], [4.782, 6.376, 0.78], [3.145, 0.671, 1.899], [1.225, 7.39, 6.073], [1.627, 2.752, 3.046], [9.836, 1.526, 0.039], [2.765, 3.227, 8.817], [5.146, 8.81, 4.935], [0.016, 5.839, 9.379], [10.302, 3.31, 4.441], [5.191, 1.372, 8.389], [5.769, 5.762, 5.739]]}}, "run_times": ["melt and quench on the learned potential PET-MAD-S 1.6, 2 runs (101 atoms): 3,307 to 3,477 s each on 4 vCPUs (Intel Xeon).", "r²SCAN+rVV10 relaxation in VASP, 6 runs (101 to 104 atoms): 193 to 705 s each on 16 vCPUs (AMD EPYC).", "r²SCAN response to a field in VASP, 4 runs (101 to 104 atoms): 672 to 1,822 s each on 16 vCPUs (AMD EPYC, Intel Xeon).", "r²SCAN response to a field in VASP (again, by damped steps, as the Born charges had missed their sum rule), 3 runs (101 to 104 atoms): 1,246 to 2,626 s each on 16 vCPUs (AMD EPYC, Intel Xeon).", "r²SCAN+rVV10 force constants in VASP, 4 runs (101 to 104 atoms): 459 to 952 s each on 16 vCPUs (AMD EPYC).", "r²SCAN+rVV10 elastic constants in VASP, 6 runs (101 to 104 atoms): 688 to 1,533 s each on 16 vCPUs (AMD EPYC).", "HSE06 levels in VASP, 4 runs (101 to 104 atoms): 104 to 144 s each on 16 vCPUs (AMD EPYC, Intel Xeon).", "r²SCAN optical spectrum in VASP, 4 runs (101 to 104 atoms): 333 to 836 s each on 16 vCPUs (AMD EPYC, Intel Xeon).", "melt and quench on the learned potential PET-MAD-S 1.6 (with VASP's single points, to correct its pressure), 4 runs (104 atoms): 5,694 to 7,646 s each on 4 vCPUs (AMD EPYC)."]}